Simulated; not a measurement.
{"formula": "PdCuAl2", "space_group": "P4/mmm", "property": "optical response and colour of a metal", "method": {"name": "r²SCAN", "program": "dft", "known_error": "In our tests on 21 metals, its reflectance near 633 nm missed the measured one by 4 percentage points in the median, but by 19 to 28 in copper, TiN and AuAl₂, and in an earlier test by 38 in VN."}, "notes": ["The spectrum is that of independent particles, without local fields or spin–orbit coupling. The free electrons' damping isn't calculated, but taken as 0.1 eV. The transitions between bands are smeared by 0.1 eV, and their lifetimes, which would smooth peaks and dips, are left out.", "A reflectance is a flat surface's at normal incidence, and the colour is that of its mirror reflection in daylight. They and ε are means over polarisations. The film is free-standing and has that mean ε, and the sunlight is AM1.5G. The sphere is far smaller than the wavelength, and a value for a range is a mean over photon energy. The dip is the lowest clear local minimum from 390 to 750 nm, and its place is only rough.", "r²SCAN puts the filled d bands of Cu too high, so any transitions from them begin too low, in a true metal by some tenths of an eV.", "The lowest plasmon is taken as the first energy at which ε₁ rises through zero with an ε₂ under 2, or under 5 if that zero is sharp. The strongest peak of energy loss can lie far higher. Over 8 eV ε₁ often grazes zero, so the plasmon can be many eV wide, and another zero could have counted. Its energy hasn't been tested against measurement."], "values": {"unscreened_plasma_energy_of_free_electrons_eV": 6.77, "least_unscreened_plasma_energy_over_polarisations_eV": 6.15, "polarisation_of_plasmon_and_onset": "across c", "lowest_plasmon_eV": 17.5, "interband_onset_eV": null, "reflectance_percent": {"450 nm": 59, "550 nm": 59, "633 nm": 57, "650 nm": 56}, "permittivity_at_633_nm": {"ε1": -2.0, "ε2": 22}, "dip_in_reflectance": {"wavelength_nm": 700, "reflectance_percent": 55}, "interband_ε2": {"0.5 eV": 13, "0.75 eV": 11, "1 eV": 21, "1.25 eV": 35, "1.5 eV": 19, "2 eV": 22, "3 eV": 14, "5 eV": 5.7}, "plasmonic_quality_−ε1/ε2_at_633_nm": 0.09, "colour_CIELAB": {"L*": 81, "a*": -1, "b*": -1, "C*": 1}, "sunlight_absorbed_by_an_opaque_piece_percent": 35, "daylight_through_a_10_nm_film_percent": 20, "width_of_hyperbolic_range_eV": 0.0, "absorption_of_a_small_sphere_in_water_um2_per_um3": {"400 to 700 nm": 15, "700 to 1350 nm": 5.4}, "mean_interband_ε2_from_800_to_2500_nm": 21}, "structure": {"cell": {"a": 3.005, "c": 6.004}, "sites": [["Pd", "1a", 0, 0, 0], ["Cu", "1b", 0, 0, 0.5], ["Al", "2h", 0.5, 0.5, 0.2574]], "relaxed_in": "r²SCAN", "starting_structure": "a calculated one from the Alexandria database"}, "ground_state": {"method": "r²SCAN", "program": "dft", "energy_above_hull_meV_per_atom": 17, "magnetic_order": "none"}, "notes_on_the_results": {"notes": ["The free electrons' plasma energy is 6.77 eV (7.1 across c and 6.1 along c). The plasmon is given for light polarised across c, where the crystal conducts best. With the transitions between bands, the lowest plasmon lies at 17.50 eV, where that polarisation's ε₁ rises through zero and ε₂, with the free electrons' part, is 0.79.", "Up to 8 eV, the mean ε₂ of the transitions between bands has local peaks of 35 at 1.2 eV and 22 at 2.0 eV. For light polarised across c, the ε₂ of the transitions between bands is already over 1 at 0.3 eV, the lowest energy that is looked at, so no onset is given. A clear window, in which it stays under 1 just above the plasmon, is looked for only where the plasmon lies under 5 eV.", "The absorption of a small sphere of it in water has no strong, clear peak between 0.5 and 5 eV, but rises to 81 μm² per μm³ by 5 eV. The sphere's plasmon needs ε₁ near −3.5 and a small ε₂.", "From 0.89 eV to 1.21 eV, ε₁ is negative for one polarisation and positive for another. But to count as hyperbolic it has to be larger in size than ε₂ in both, and no such range is 0.05 eV wide. Within that stretch it comes nearest at 1.00 eV, where ε is −27 + 24i across c and 20 + 28i along c."]}, "run_times": {"this_property": ["r²SCAN single point with independent-particle optics (4 atoms, 980 k-points, 245-point k-mesh for the optics, 45 bands, k·p interpolation between the k-points): 40 s on 4 vCPUs (Intel Xeon)."]}}